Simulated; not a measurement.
{"formula": "TaCoP", "space_group": "Pnma", "property": "phonon-limited electrical resistivity", "method": {"name": "An attempt at harmonic phonons and their coupling to the electrons by linear response in r²SCAN, without spin–orbit coupling, and then at the Boltzmann equation, whose result our own script scales to the converged plasma energy", "program": "dft", "known_error": "In our tests it gave 0.35 to 1.6 times the measured resistivities of 37 compounds, and typically 0.85 times."}, "notes": ["By Drude's formula, the resistivity is scaled from the plasma energy on the Fermi surface's mesh to the converged one. The mean free path isn't scaled, and its change with the mesh isn't given. With an eighth of the points on the mesh for the Fermi surface, the resistivity comes out within 1%, and the wire's differs by under 1%. The full mesh's density of states is within 3% of the converged one. The phonons' own mesh wasn't refined. At q = (0, 0, 0.5), q = (0, 0.5, 0.5), q = (0.5, 0, 0) and q = (0.5, 0.5, 0) in the reciprocal axes of the cell that is given, where a distortion would double the primitive cell, the phonons are merely interpolated, so an instability there could be missed.", "Spin–orbit coupling is left out, which may matter with Ta.", "The remaining notes are on the crystal's structure and ground state.", "r²SCAN can give a metal moments that are too large, or that the real one lacks, and can choose the wrong order."], "caution": "Some of these results are doubtful; see the notes after them.", "structure": {"cell": {"a": 6.073, "b": 3.566, "c": 6.94}, "sites": [["Ta", "4c", 0.0223, 0.25, 0.1717], ["Co", "4c", 0.1439, 0.25, 0.5656], ["P", "4c", 0.2795, 0.25, 0.8796]], "relaxed_in": "r²SCAN", "starting_structure": "a calculated one from the Materials Project"}, "values": {"resistivity_300K_microohm_cm": null}, "ground_state": {"method": "r²SCAN", "program": "dft", "energy_above_hull_meV_per_atom": 0, "magnetic_order": "ferromagnetic"}, "notes_on_the_results": {"notes": ["No value is given. The ground state has moments, which a run in PBEsol didn't keep, and this calculation is of the crystal without them.", "The run's numbers follow all the same. They may be far off.", "The DFT code relaxed the crystal again in r²SCAN, where its volume is 0.5% smaller. Linear response gave its harmonic phonons and their coupling to the electrons, on a mesh that stands for a supercell 12 Å wide. The electrons' smearing of 0.4 eV, with which the phonons were calculated, can hide a weak charge-density wave. For the sums over the Fermi surface, the phonons and their coupling were interpolated onto a much denser mesh.", "By the Boltzmann equation, phonons give a perfect crystal 105 μΩ cm at 300 K, as the inverse of its mean conductivity. It is 105 along a, 117 along b and 94.1 along c.", "Carriers, in r²SCAN: a plasma energy of 2.73 eV, 0.64 states per eV per atom at the Fermi level, and a root mean square speed of 0.24 × 10⁶ m/s. The plasma energy is a root mean square over directions. It is 2.71 along a, 2.61 along b and 2.86 along c.", "Scattering: λ = 0.66, and λ_tr = 0.69 with each collision counted by how much it turns the current. Half of λ_tr comes from phonons under 17.5 meV. The lifetime, by Drude's formula, is 6.27 fs.", "In μΩ cm, the resistivity is 1207 λ_tr over the square of the plasma energy in eV, times 0.94 for how fully 300 K excites the phonons, and times 1.00 for the rest: the current favours the states that scatter least, and the bands change within kT of the Fermi level. With only the temperature and the phonons' excitation changed, as in Ziman's formula, it rises by 0.370% per K at 300 K, and falls to 15.5 μΩ cm at 77 K, where that formula errs high. Half of the resistivity at 77 K comes from phonons under 14.5 meV.", "The mean free path, weighted by the current, is 1.85 nm. That is so short that a real crystal's resistivity would begin to saturate, below this value. A square wire 8 nm wide along c, the best of three directions at right angles, would have 111 μΩ cm, if its walls scatter every electron diffusely. Wires in other directions may differ: in our two tests on cubic metals, they gave up to 7% more in NiAl, and about twice as much in ReO₃."]}, "run_times": {"this_property": ["r²SCAN single point, 2 runs (12 atoms): 9 s (60 k-points) and 34 s (588 k-points) on 4 vCPUs (Intel Xeon).", "r²SCAN relaxation (12 atoms, 270 k-points, 6 steps): 20 s on 16 vCPUs (Intel Xeon).", "r²SCAN DFPT electron–phonon coupling with its ground state, Boltzmann resistivity and Eliashberg equations (12 atoms, 216 k-points, 8-point q-mesh, 4,096-point fine k- and q-mesh): 60 min on 60 vCPUs (Intel Xeon).", "Together these used 60 vCPU-hours."]}}